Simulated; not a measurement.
{"formula": "Na2TmWO4(PO4)", "space_group": "Ibca", "property": "band gap", "method": {"name": "HSE06, without phonons or spin–orbit coupling, but for the values that name the coupling", "program": "our DFT code"}, "notes": ["Real 4f levels can lie within the gap, and absorb light below it.", "The remaining notes are on the crystal's structure and ground state.", "Tm is calculated as trivalent, with its 4f electrons held in the core, so their moment and levels are left out. Its PAW file is pslibrary's, regenerated with an added f projector that was set by agreement with VASP.", "Tm's empty 4f level may really lie below the conduction band, and narrow the gap.", "The ground state's values with spin–orbit coupling are our DFT code's without it, plus the changes that VASP finds in r²SCAN, since our DFT code can't add it with our PAW files that hold 4f electrons in the core."], "structure": {"cell": {"a": 6.782, "b": 11.97, "c": 17.979}, "sites": [["Na", "16f", 0.0056, 0.0569, 0.1542], ["Tm", "8d", 0.25, 0.3209, 0], ["W", "8e", 0, 0.25, 0.3238], ["P", "8d", 0.25, 0.0678, 0], ["O", "16f", 0.0408, 0.129, 0.7696], ["O", "16f", 0.073, 0.1484, 0.0065], ["O", "16f", 0.2142, 0.2269, 0.3802], ["O", "16f", 0.2409, 0.0088, 0.5682]], "relaxed_in": "r²SCAN", "starting_structure": "a calculated one from the Materials Project"}, "values": {"band_gap_eV": 6.48, "gap_type": "direct", "valence_top_at": "Γ", "conduction_bottom_at": "Γ", "least_direct_gap_eV": 6.48, "band_gap_with_spin_orbit_eV": 6.43, "least_direct_gap_with_spin_orbit_eV": 6.43}, "ground_state": {"method": "r²SCAN", "program": "our DFT code", "energy_above_hull_meV_per_atom": 22, "band_gap_eV": 5.35, "band_gap_with_spin_orbit_eV": 5.3, "magnetic_order_without_4f_moments": "none"}, "notes_on_the_results": {"notes": ["The gap with spin–orbit coupling is HSE06's, less the 0.05 eV that the coupling takes from the gap in VASP's r²SCAN on this structure. That is only an estimate. The least direct gap with it is estimated in the same way. The coupling can't be added in our DFT code, since our PAW files with 4f electrons in the core are only scalar-relativistic."], "on_the_method": {"known_error": "In our tests on 35 oxides of early transition metals to which it gave over 4 eV, HSE06's gap was always wider than the measured one, mostly an edge of absorption, by 1.0 eV on average."}}, "run_times": {"this_property": ["Our DFT code, HSE06 single point with band energies (52 atoms, 16 k-points, bands at 4 k-points): 4.6 min on 32 vCPUs (AMD EPYC)."]}}